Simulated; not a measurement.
{"formula": "Rb2PtS2", "space_group": "Immm", "property": "dielectric response", "method": {"name": "r²SCAN perturbation theory for the field, and r²SCAN+rVV10 finite displacements for the vibrations, at 0 K", "program": "dft", "known_error": "In our tests against measurements, in r²SCAN, electronic permittivities under 5, in transition metals' compounds, were typically 10% off (4 crystals), and static ones under 20 were 4% off (85, mostly measured at room temperature)."}, "notes": ["In our tests on crystals that have gaps under 1.5 eV and no Pb or Bi, the electronic permittivity was up to 40% off.", "The indices and the reflectance, at normal incidence, hold well below the gap and above the vibrations, and the polarisability is by Clausius and Mossotti's relation. A single permittivity is a mean over directions, and the single index and the reflectance follow from the mean electronic permittivity. The principal indices are listed lowest first, and the birefringence is their spread.", "Tensors have x along a and y in the plane of a and b, and a Born tensor is that of the atom at its site's listed position, with a row for each direction of the field.", "The listed frequencies are harmonic, at Γ and transverse, with each degenerate set given once. Stability away from Γ wasn't calculated.", "The values leave out spin–orbit coupling.", "The remaining notes are on the crystal's structure and ground state.", "The gap in r²SCAN+rVV10 is typically 20 to 30% too narrow, by our tests."], "caution": "The crystal's structure or ground state is in some doubt; see the notes after the results.", "structure": {"cell": {"a": 3.636, "b": 7.253, "c": 9.773}, "sites": [["Rb", "4i", 0, 0, 0.3083], ["Pt", "2b", 0, 0.5, 0.5], ["S", "4g", 0, 0.2106, 0]], "relaxed_in": "r²SCAN+rVV10", "starting_structure": "a measured one from the Crystallography Open Database"}, "values": {"static_permittivity": 7.84, "electronic_permittivity": 4.98, "ionic_permittivity": 2.86, "refractive_index": 2.23, "principal_refractive_indices": [1.872, 2.092, 2.656], "birefringence": 0.784, "reflectance_below_the_gap": 0.145, "electronic_polarisability_Å3_per_formula_unit": 17.5, "static_permittivity_tensor": [[10.2, 0, 0], [0, 7.58, 0], [0, 0, 5.8]], "electronic_permittivity_tensor": [[7.05, 0, 0], [0, 4.38, 0], [0, 0, 3.5]], "born_charges_e": [{"site": "Rb", "mean": 1.23, "tensor": [[1.03, 0, 0], [0, 1.25, 0], [0, 0, 1.42]]}, {"site": "Pt", "mean": 0.45, "tensor": [[2.46, 0, 0], [0, 0.02, 0], [0, 0, -1.12]]}, {"site": "S", "mean": -1.46, "tensor": [[-2.26, 0, 0], [0, -1.26, 0], [0, 0, -0.86]]}], "infrared_active_frequencies_cm-1": [79, 80, 101, 198, 305, 306], "permittivity_that_each_adds": [0.56, 0.95, 0.6, 0.17, 0.47, 0.12], "other_optical_frequencies_cm-1": [64, 66, 102, 141, 304, 353], "highest_polar_longitudinal_frequency_cm-1": 335}, "ground_state": {"method": "r²SCAN+rVV10", "program": "dft", "energy_above_hull_meV_per_atom": 0, "magnetic_order": "none"}, "notes_on_the_results": {"notes": ["Of the 2.86 that the ions add to the mean permittivity, 0.95 comes from the vibration at 80 cm⁻¹ (kinetic energy 60% Rb and 35% Pt), 0.60 from that at 101 cm⁻¹ (54% Rb and 46% Pt) and 0.56 from that at 79 cm⁻¹ (60% Rb and 33% Pt). The polar vibrations' mean frequency, weighted by what each adds and taken over inverse squares, is 97 cm⁻¹.", "The lowest optical vibration's kinetic energy is 100% Rb, and the highest one's 99% S.", "The structure's symmetry forbids piezoelectricity.", "The remaining notes are on the crystal's structure and ground state.", "Learned potentials relaxed some other structures of this formula and put them higher, and DFT didn't calculate them, so one may still be lower."]}, "run_times": {"this_property": ["r²SCAN+rVV10 finite-difference Γ-point phonons with their ground state (5 atoms, 135 k-points): 16 s on 16 vCPUs (Intel Xeon).", "r²SCAN DFPT permittivity and Born charges with their ground state (5 atoms, 135 k-points, further k-points of its own for the field's response): 39 s on 4 vCPUs (AMD EPYC).", "Together these used 6.9 vCPU-minutes."]}}